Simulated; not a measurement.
{"formula": "LaCuTe2", "space_group": "P2_1/c", "property": "lattice thermal conductivity", "of": {"temperature_K": 300}, "method": {"name": "the phonons' Boltzmann equation with three-phonon, four-phonon and isotope scattering, and wave-like tunnelling between branches, on forces from r²SCAN+rVV10", "program": "The DFT code, phono3py 4.13 and FourPhonon 1.3, with our own scripts for the force constants", "known_error": "In our test of r²SCAN near 300 K on 44 crystals that are bonded in three dimensions, it lay typically 13% above single crystals' measured values and 50% above polycrystals', and one in ten was off by a factor of 2."}, "notes": ["The crystal is taken as perfectly ordered, and any mixing of its elements on one kind of site, as in a solid solution, would usually lower the conductivity, and greatly if their masses differ widely.", "The conductivity is a mean over directions, for the perfect lattice as it is at 0 K, whether or not that survives to this temperature.", "The force constants were fitted to the forces in 86 randomly displaced supercells, with Born charges found by perturbation theory with r²SCAN.", "The strongest bonds set the cubic forces' share, which says little of a loosely held atom.", "The carriers' medians are weighted by the heat that each mode carries, and that of the free path needn't be the product of the other two. These medians follow whichever modes still carry the heat, so more scattering can raise them.", "Branches are counted from the lowest at each wavevector.", "The phonons' mesh has 441 wavevectors, and a listed mode's share of the heat is that of all its equivalent wavevectors together. The modes nearest Γ also stand for the longer waves that the mesh misses, so their shares, and those of the lowest frequencies, depend on the mesh.", "Tunnelling between branches is in the conductivity, and is left out of the shares of the heat and of the medians.", "An element's sites are numbered in the order in which the structure lists them.", "Wavevectors q are in the reciprocal axes of the conventional cell.", "The values leave out spin–orbit coupling.", "The remaining notes are on the crystal's structure and ground state.", "r²SCAN+rVV10 puts Cu's and Ag's filled d levels too high, so such a compound's gap is typically 0.6 to 1.1 eV too narrow, and can close.", "With spin–orbit coupling a gap in r²SCAN+rVV10 is usually too narrow, so it needn't be nearer the real one than the gap without."], "caution": "The crystal's structure or ground state is in some doubt; see the notes after the results.", "values": {"conductivity_W_per_m_K": 1.5, "conductivity_by_axis_W_per_m_K": {"a": 1.2, "b": 2.0, "c": 1.3}, "principal_conductivities_W_per_m_K": [1.2, 1.4, 2.0], "isotopically_pure_conductivity_W_per_m_K": 1.5, "conductivity_in_100_nm_grains_W_per_m_K": 1.1, "conductivity_by_axis_within_one_100_nm_grain_W_per_m_K": {"a": 0.83, "b": 1.4, "c": 0.98}, "frequency_below_which_heat_is_carried_in_100_nm_grains_cm-1": {"50%": 35, "90%": 94}, "percent_of_heat_by_the_lowest_three_branches_in_100_nm_grains": 72, "lattice_thermal_diffusivity_mm2_per_s": 1.0, "isochoric_heat_capacity_MJ_per_m3_K": 1.46, "heat_carriers": {"median_free_path_nm": 32, "median_speed_km_per_s": 1.8, "median_lifetime_ps": 16, "percent_of_heat_capacity_that_carries_half_the_heat": 0.66}, "frequency_below_which_heat_is_carried_cm-1": {"50%": 29, "90%": 73}, "percent_of_heat_by_frequency_cm-1": {"0 to 20": 25, "20 to 40": 47, "40 to 60": 14, "60 to 80": 5, "80 to 100": 3, "100 to 120": 4, "over 120": 3}, "percent_of_heat_by_branch": {"1": 29, "2": 23, "3": 28, "4": 3, "5": 1, "6": 1, "7 to 48": 15}, "modes_that_carry_the_most_heat": [{"branch": 3, "at": "q = (0, 1/7, 0)", "equivalent_wavevectors": 2, "frequency_cm-1": 23, "speed_km_per_s": 3.8, "lifetime_ps": 51, "percent_of_heat": 4.6}, {"branch": 3, "at": "q = (1/9, 0, 0)", "equivalent_wavevectors": 2, "frequency_cm-1": 16, "speed_km_per_s": 3.0, "lifetime_ps": 92, "percent_of_heat": 4.3}, {"branch": 3, "at": "q = (1/9, 1/7, 0)", "equivalent_wavevectors": 4, "frequency_cm-1": 29, "speed_km_per_s": 3.4, "lifetime_ps": 23, "percent_of_heat": 2.7}, {"branch": 3, "at": "q = (1/9, 0, −1/7)", "equivalent_wavevectors": 2, "frequency_cm-1": 26, "speed_km_per_s": 3.2, "lifetime_ps": 40, "percent_of_heat": 2.3}, {"branch": 1, "at": "q = (0, 1/7, 1/7)", "equivalent_wavevectors": 4, "frequency_cm-1": 17, "speed_km_per_s": 1.9, "lifetime_ps": 51, "percent_of_heat": 2.1}, {"branch": 1, "at": "q = (1/9, 1/7, 0)", "equivalent_wavevectors": 4, "frequency_cm-1": 14, "speed_km_per_s": 1.8, "lifetime_ps": 57, "percent_of_heat": 2.0}, {"branch": 3, "at": "q = (0, 1/7, 1/7)", "equivalent_wavevectors": 4, "frequency_cm-1": 32, "speed_km_per_s": 3.4, "lifetime_ps": 15, "percent_of_heat": 1.9}, {"branch": 1, "at": "q = (0, 0, 1/7)", "equivalent_wavevectors": 2, "frequency_cm-1": 12, "speed_km_per_s": 1.8, "lifetime_ps": 80, "percent_of_heat": 1.8}], "heat_capacity_weighted_anharmonic_linewidth_percent_of_frequency": 3.4, "cubic_forces_at_classical_thermal_displacements_percent_of_harmonic": 21, "four_phonon_percent_of_heat_carrying_phonons_scattering": 10, "tunnelling_percent_of_conductivity": 13}, "structure": {"cell": {"a": 7.184, "b": 8.088, "c": 7.677, "beta": 95.73}, "sites": [["La", "4e", 0.1916, 0.0487, 0.3021], ["Cu", "4e", 0.443, 0.6519, 0.4516], ["Te", "4e", 0.0934, 0.7192, 0.4971], ["Te", "4e", 0.399, 0.11, 0.724]], "relaxed_in": "r²SCAN+rVV10", "starting_structure": "a calculated one from the Alexandria database"}, "ground_state": {"method": "r²SCAN+rVV10", "program": "dft", "energy_above_hull_meV_per_atom": 45, "magnetic_order": "none"}, "notes_on_the_results": {"notes": ["The direction of the lowest principal value lies 22° from the normal to b and c.", "The conductivity would be 11% higher without four-phonon scattering, and unchanged in the relaxation-time approximation.", "Our own correction for the longest sound waves, which phono3py's mesh samples poorly, gives 13% of the conductivity.", "The grains' walls are taken to scatter every phonon. The conductivity in grains includes 0.20 W/(m K) of tunnelling, which was calculated again with the walls' scattering added to the modes' widths. The values by axis within one grain include tunnelling.", "Tunnelling isn't calculated again for the mean values without four-phonon scattering and with one isotope of each element, but is held at 0.20 W/(m K).", "By the fitted force constants, the lowest optical mode at Γ is 51 cm⁻¹, with 42% of its kinetic energy on Cu, 42% on Te (28% on Te2 and 14% on Te1) and 16% on La; and the lowest mode of the waves that double the cell, at q = (1/2, 0, 0), is 36 cm⁻¹, moving the atoms mostly along b, with 49% of its kinetic energy on Te (43% on Te2), 39% on Cu and 12% on La. Under 40 cm⁻¹ the fit can be off by tens of cm⁻¹, and can hide a weak instability. A mode can be low because its atoms are heavy, so these shares needn't show which atom is held most loosely.", "A separate calculation of its harmonic spectrum, by frozen waves, found no imaginary mode at its own wavevectors.", "The remaining notes are on the crystal's structure and ground state.", "Learned potentials relaxed some other structures of this formula and put them higher, and DFT didn't calculate them, so one may still be lower."]}, "run_times": {"this_property": ["Drawing of randomly displaced supercells: 2 s on 4 vCPUs (AMD EPYC).", "r²SCAN+rVV10 single point, 90 runs: from 8 s (48 atoms, 4 k-points) to 89 s (80 atoms, 6 k-points) on 16 vCPUs, summing to 43 min.", "r²SCAN DFPT permittivity and Born charges with their ground state (16 atoms, 60 k-points, 252-point k-mesh for the density and further k-points of its own for the field's response): 5.3 min on 16 vCPUs (AMD EPYC).", "phono3py and FourPhonon, phonon Boltzmann transport with three-phonon scattering and randomly sampled four-phonon processes, after a fit of force constants to given forces (16 atoms, 441 three-phonon q-points): 4.0 min on 16 vCPUs (Intel Xeon).", "Together these used 14 vCPU-hours."]}}